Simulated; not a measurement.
{"material": "amorphous Si₀.₉Al₀.₁O₁.₉₅ on GaSb", "family": "amorphous insulators on silicon, germanium and other cubic channels", "design": {"channel": "GaSb", "host": "Si", "guest": "Al", "share": 0.1, "nitrogen": 0}, "what": "one periodic stack of amorphous Si₀.₉Al₀.₁O₁.₉₅ and GaSb(001), with two interfaces", "formula": "Al6Ga48O129Sb40Si54", "method": "A stack is periodic, with two abrupt interfaces on GaSb(001), and has no native oxide, interlayer, hydrogen or fixed charge. Both of the channel's faces end in Ga. The insulator has just enough extra anions to take the electrons of the faces' cut bonds. The insulator was melted and quenched between the faces by the learned potential PET-MAD, with every mass set to 25 u, under restraints that keep the channel whole, its back bonds free of anions, the anions apart and the film unpolarised. Then r²SCAN relaxed it for up to about eight steps at one k-point, with the channel's inner planes held, and lined up the two sides by the potentials at their atoms. The insulator's edges are medians over 6 cells of the glass alone, which PET-MAD quenched and r²SCAN relaxed. They are from PBE0 with 1/ε∞ of exact exchange, in one snapshot of PET-MAD's zero-point and 300 K vibrations. The channel's edges are HSE06's at r²SCAN's lattice, with the valence edge raised as spin–orbit coupling raises r²SCAN's. The code is our DFT code, but for the channel's lattice and spin–orbit shift and the glass's ε∞, which are VASP's.", "check_against_measurements": {"summary": "This method failed its check, against internal photoemission from one group on 12 channels and photoemission from seven groups on silicon. Between channels, a change in the insulator's conduction edge over the channel's valence edge was 0.68 eV off (root mean square), where 0.5 was allowed and predicting no change gives 0.70. A change of insulator was 0.69 eV off for electrons, against 0.64, and 0.87 for holes, against 0.92. Without silica, both were about twice as far off as predicting no change. Against internal photoemission, the conduction edges of insulators other than silica lay 0.5 eV too low on silicon, on average, and 0.5 eV too high on germanium. Barriers for holes were 0.7 eV too high on average, and Al₂O₃'s and HfO₂'s on silicon 0.9 to 2.3 eV too high. Nine of the alloy channels weren't compared, SiGe among them. The channel's gap, which the barrier for electrons subtracts, is unchecked, as are the density, the permittivity and the bonds.", "properties": {}}, "caveats": ["The potential feels no long-range field, and it sets where the ions near the interface end up, and so the interface's dipole. Melting eight pairs again in r²SCAN moved their mean barriers by up to 0.7 eV, and the standard errors leave that out.", "A stack has a gap if r²SCAN gives it over 0.3 eV at its one k-point. The others are averaged in, and the mean is unsound if they are the majority.", "By our own rule, a cell is partly crystallised if its cations' strongest Bragg peak is over half a perfect crystal's. Glassy ones have 0.15 to 0.4 of it, and some lie between.", "The hybrid's gaps of these glasses can miss those of real films by about 2 eV either way. Silica's is 9.9 eV against a measured 8.9 (Afanas'ev and Stesmans, 2000)."], "this_stack": {"electron_barrier_ev": 4.411, "hole_barrier_ev": 4.395, "r2scan_gap_at_one_k_point_ev": 1.005}, "mean_of_all_stacks": {"electron_barrier_ev": 4.138, "hole_barrier_ev": 4.665, "percent_with_a_gap": 60.0}, "partly_crystallised": false, "strongest_bragg_peak_of_the_cations": 0.185, "mean_atom_of_the_channel_faces": {"bonds_to_insulator_anions": 2.0, "bonds_to_insulator_cations": 0.125, "bonds_along_the_face": 0.0, "share_with_under_four_bonds": 0.188}, "largest_force_left_ev_angstrom": 0.101, "quench_ps": 13.8, "structure_from_learned_potential": {"lattice_angstrom": [[12.272, 0.0, 0.0], [0.0, 12.272, 0.0], [0.0, 0.0, 35.5]], "sites_fractional": [["Ga", 0.9894, 0.9968, 0.4286], ["Ga", 0.2587, 0.3043, 0.438], ["Ga", 0.014, 0.5304, 0.42], ["Ga", 0.277, 0.7982, 0.4347], ["Ga", 0.5044, 0.9897, 0.4263], ["Ga", 0.7841, 0.2268, 0.4365], ["Ga", 0.491, 0.4892, 0.4238], ["Ga", 0.8011, 0.7998, 0.4417], ["Sb", 0.1286, 0.3833, 0.3849], ["Sb", 0.3713, 0.1408, 0.3958], ["Sb", 0.1309, 0.8829, 0.3887], ["Sb", 0.367, 0.6343, 0.3903], ["Sb", 0.64, 0.3628, 0.393], ["Sb", 0.874, 0.1173, 0.3823], ["Sb", 0.6431, 0.8687, 0.39], ["Sb", 0.8617, 0.6426, 0.3897], ["Ga", 0.9991, 0.2493, 0.3446], ["Ga", 0.2544, 0.0074, 0.3468], ["Ga", 0.0032, 0.7525, 0.3466], ["Ga", 0.2555, 0.509, 0.3439], ["Ga", 0.5051, 0.2522, 0.3483], ["Ga", 0.7462, 0.9964, 0.3431], ["Ga", 0.5022, 0.7503, 0.3473], ["Ga", 0.7469, 0.4994, 0.3473], ["Sb", 0.125, 0.125, 0.3025], ["Sb", 0.375, 0.375, 0.3025], ["Sb", 0.125, 0.625, 0.3025], ["Sb", 0.375, 0.875, 0.3025], ["Sb", 0.625, 0.125, 0.3025], ["Sb", 0.875, 0.375, 0.3025], ["Sb", 0.625, 0.625, 0.3025], ["Sb", 0.875, 0.875, 0.3025], ["Ga", 0.0, 0.0, 0.2593], ["Ga", 0.25, 0.25, 0.2593], ["Ga", 0.0, 0.5, 0.2593], ["Ga", 0.25, 0.75, 0.2593], ["Ga", 0.5, 0.0, 0.2593], ["Ga", 0.75, 0.25, 0.2593], ["Ga", 0.5, 0.5, 0.2593], ["Ga", 0.75, 0.75, 0.2593], ["Sb", 0.125, 0.375, 0.2161], ["Sb", 0.375, 0.125, 0.2161], ["Sb", 0.125, 0.875, 0.2161], ["Sb", 0.375, 0.625, 0.2161], ["Sb", 0.625, 0.375, 0.2161], ["Sb", 0.875, 0.125, 0.2161], ["Sb", 0.625, 0.875, 0.2161], ["Sb", 0.875, 0.625, 0.2161], ["Ga", 0.0, 0.25, 0.1728], ["Ga", 0.25, 0.0, 0.1728], ["Ga", 0.0, 0.75, 0.1728], ["Ga", 0.25, 0.5, 0.1728], ["Ga", 0.5, 0.25, 0.1728], ["Ga", 0.75, 0.0, 0.1728], ["Ga", 0.5, 0.75, 0.1728], ["Ga", 0.75, 0.5, 0.1728], ["Sb", 0.125, 0.125, 0.1296], ["Sb", 0.375, 0.375, 0.1296], ["Sb", 0.125, 0.625, 0.1296], ["Sb", 0.375, 0.875, 0.1296], ["Sb", 0.625, 0.125, 0.1296], ["Sb", 0.875, 0.375, 0.1296], ["Sb", 0.625, 0.625, 0.1296], ["Sb", 0.875, 0.875, 0.1296], ["Ga", 0.9997, 0.0024, 0.0864], ["Ga", 0.2537, 0.2462, 0.088], ["Ga", 0.0102, 0.4943, 0.0895], ["Ga", 0.2534, 0.7469, 0.0846], ["Ga", 0.4929, 0.0052, 0.0868], ["Ga", 0.744, 0.2526, 0.0845], ["Ga", 0.5093, 0.495, 0.0839], ["Ga", 0.7488, 0.7498, 0.0885], ["Sb", 0.1407, 0.3764, 0.0451], ["Sb", 0.3607, 0.1227, 0.0413], ["Sb", 0.1278, 0.8816, 0.043], ["Sb", 0.3895, 0.6213, 0.0392], ["Sb", 0.6277, 0.3688, 0.0337], ["Sb", 0.875, 0.1316, 0.0429], ["Sb", 0.6385, 0.8978, 0.0482], ["Sb", 0.8636, 0.5968, 0.0527], ["Ga", 0.9979, 0.2735, 0.0036], ["Ga", 0.2003, 0.0444, 0.9926], ["Ga", 0.9559, 0.7649, 0.0241], ["Ga", 0.2933, 0.4583, 0.9994], ["Ga", 0.4773, 0.2425, 0.9939], ["Ga", 0.7769, 0.9929, 0.995], ["Ga", 0.5465, 0.7475, 0.0096], ["Ga", 0.7866, 0.4694, 0.9896], ["O", 0.924, 0.3921, 0.979], ["O", 0.0962, 0.9513, 0.9608], ["O", 0.7882, 0.4381, 0.7336], ["O", 0.9956, 0.8983, 0.9025], ["Si", 0.628, 0.0691, 0.846], ["O", 0.0447, 0.1013, 0.4596], ["O", 0.5227, 0.729, 0.8225], ["O", 0.7207, 0.9229, 0.7516], ["Si", 0.0852, 0.5845, 0.6223], ["O", 0.8374, 0.7585, 0.6286], ["Si", 0.7734, 0.7306, 0.9677], ["O", 0.8187, 0.7905, 0.9299], ["O", 0.5129, 0.1684, 0.9517], ["O", 0.6774, 0.9707, 0.6781], ["Si", 0.8521, 0.725, 0.6721], ["O", 0.5614, 0.827, 0.7167], ["Si", 0.3919, 0.4506, 0.8108], ["Si", 0.2494, 0.8846, 0.5189], ["Si", 0.6021, 0.2218, 0.7045], ["Si", 0.6073, 0.7007, 0.8566], ["Si", 0.0161, 0.2203, 0.4742], ["Si", 0.4737, 0.8078, 0.6833], ["Si", 0.5803, 0.1777, 0.5885], ["O", 0.1461, 0.2839, 0.7027], ["Si", 0.6766, 0.3507, 0.9131], ["O", 0.5368, 0.2955, 0.735], ["O", 0.0309, 0.1251, 0.9046], ["Si", 0.0407, 0.2348, 0.6815], ["Al", 0.1912, 0.0743, 0.5674], ["Si", 0.0218, 0.2338, 0.8796], ["O", 0.3503, 0.286, 0.897], ["Si", 0.0651, 0.6686, 0.7015], ["Si", 0.0661, 0.6446, 0.902], ["O", 0.6313, 0.2979, 0.5988], ["O", 0.0749, 0.1168, 0.6637], ["O", 0.3725, 0.4889, 0.9101], ["O", 0.885, 0.9971, 0.9526], ["Si", 0.5535, 0.6175, 0.4949], ["Si", 0.3806, 0.4306, 0.5017], ["O", 0.9617, 0.6004, 0.6053], ["O", 0.2141, 0.8098, 0.5541], ["O", 0.1196, 0.8573, 0.8164], ["O", 0.9192, 0.2825, 0.4516], ["O", 0.881, 0.6048, 0.4987], ["Si", 0.1115, 0.739, 0.5655], ["Si", 0.9402, 0.6036, 0.7693], ["O", 0.0248, 0.5885, 0.7349], ["Si", 0.0067, 0.2255, 0.563], ["O", 0.5733, 0.584, 0.4517], ["O", 0.9952, 0.3135, 0.6472], ["Si", 0.7698, 0.5631, 0.7185], ["O", 0.7493, 0.7688, 0.4881], ["O", 0.3895, 0.4183, 0.7666], ["Si", 0.0111, 0.7858, 0.8272], ["Si", 0.3766, 0.0673, 0.8389], ["Si", 0.2577, 0.2545, 0.6798], ["O", 0.7217, 0.7631, 0.8518], ["Si", 0.7775, 0.8811, 0.8457], ["O", 0.1573, 0.6775, 0.6025], ["O", 0.356, 0.7445, 0.8663], ["O", 0.1379, 0.2898, 0.4756], ["O", 0.3852, 0.3551, 0.9698], ["O", 0.4993, 0.6843, 0.6662], ["O", 0.4521, 0.2009, 0.5847], ["O", 0.3069, 0.9772, 0.8161], ["O", 0.5557, 0.975, 0.4849], ["Si", 0.4219, 0.7588, 0.9056], ["O", 0.831, 0.82, 0.9988], ["Si", 0.6324, 0.454, 0.8385], ["O", 0.187, 0.5939, 0.8942], ["Si", 0.6817, 0.8785, 0.7115], ["O", 0.7148, 0.1653, 0.8354], ["O", 0.509, 0.4168, 0.8291], ["Si", 0.8366, 0.1861, 0.8169], ["O", 0.0942, 0.5889, 0.6671], ["Si", 0.8758, 0.2898, 0.629], ["Si", 0.8109, 0.4153, 0.7786], ["O", 0.6732, 0.0311, 0.9615], ["O", 0.2213, 0.8181, 0.4807], ["O", 0.9383, 0.2321, 0.7104], ["O", 0.465, 0.49, 0.7011], ["O", 0.2233, 0.5288, 0.9624], ["O", 0.2166, 0.8975, 0.9043], ["O", 0.4166, 0.874, 0.4476], ["Si", 0.4383, 0.3828, 0.7263], ["Si", 0.471, 0.8669, 0.4908], ["Si", 0.6239, 0.1208, 0.9332], ["O", 0.1845, 0.9336, 0.6791], ["Si", 0.1898, 0.048, 0.6561], ["O", 0.6057, 0.0702, 0.8913], ["O", 0.9178, 0.4879, 0.7905], ["Si", 0.568, 0.0215, 0.6596], ["O", 0.7631, 0.7874, 0.6962], ["Si", 0.3237, 0.9694, 0.9177], ["O", 0.5481, 0.7305, 0.8965], ["Al", 0.1353, 0.3775, 0.5177], ["O", 0.6005, 0.4962, 0.6421], ["Si", 0.3913, 0.7064, 0.824], ["O", 0.5182, 0.747, 0.4981], ["Si", 0.0116, 0.5813, 0.5024], ["O", 0.2696, 0.1854, 0.5498], ["O", 0.4873, 0.9152, 0.655], ["O", 0.6248, 0.129, 0.5488], ["O", 0.3836, 0.8986, 0.5219], ["O", 0.7669, 0.4301, 0.934], ["O", 0.7037, 0.4586, 0.8007], ["O", 0.2954, 0.3914, 0.8339], ["O", 0.8211, 0.6386, 0.7523], ["O", 0.2223, 0.0302, 0.6131], ["O", 0.1422, 0.4731, 0.6107], ["Si", 0.2746, 0.2817, 0.8581], ["O", 0.5056, 0.0746, 0.8278], ["O", 0.6425, 0.7264, 0.9722], ["Si", 0.2378, 0.8814, 0.7957], ["O", 0.9793, 0.5568, 0.9153], ["O", 0.9836, 0.2314, 0.5183], ["Si", 0.1995, 0.3626, 0.6008], ["O", 0.6216, 0.3049, 0.6705], ["O", 0.4552, 0.5372, 0.5098], ["O", 0.7901, 0.3898, 0.6334], ["O", 0.2223, 0.9135, 0.7519], ["O", 0.8002, 0.9499, 0.8843], ["O", 0.9967, 0.797, 0.578], ["O", 0.0765, 0.149, 0.9825], ["O", 0.3541, 0.3186, 0.6994], ["Si", 0.8374, 0.1559, 0.6961], ["O", 0.3816, 0.4025, 0.4549], ["O", 0.372, 0.5795, 0.8157], ["O", 0.689, 0.3709, 0.8683], ["O", 0.8276, 0.29, 0.7887], ["O", 0.6637, 0.5996, 0.5194], ["Si", 0.551, 0.5658, 0.6786], ["O", 0.1938, 0.9985, 0.5258], ["O", 0.9723, 0.3308, 0.9041], ["O", 0.8202, 0.6096, 0.9717], ["O", 0.1114, 0.3199, 0.5662], ["O", 0.0301, 0.7143, 0.8651], ["O", 0.5944, 0.0832, 0.6202], ["O", 0.3568, 0.6813, 0.9353], ["O", 0.6965, 0.1547, 0.4692], ["O", 0.6833, 0.9586, 0.8283], ["O", 0.6321, 0.5723, 0.8581], ["O", 0.7042, 0.2278, 0.9269], ["Si", 0.2819, 0.5746, 0.9251], ["O", 0.899, 0.2656, 0.5848], ["O", 0.3153, 0.7738, 0.7957], ["O", 0.0665, 0.5964, 0.4606], ["O", 0.9723, 0.7541, 0.6876], ["O", 0.2552, 0.4473, 0.5115], ["O", 0.8335, 0.5945, 0.6798], ["O", 0.2254, 0.2882, 0.6365], ["O", 0.8242, 0.1835, 0.6512], ["O", 0.866, 0.0803, 0.7923], ["O", 0.9359, 0.2095, 0.8455], ["Si", 0.1058, 0.8656, 0.9253], ["Al", 0.8212, 0.0161, 0.7536], ["O", 0.8106, 0.6999, 0.5592], ["O", 0.4188, 0.8785, 0.9246], ["O", 0.8985, 0.9032, 0.4507], ["O", 0.8982, 0.8592, 0.8276], ["O", 0.3208, 0.1844, 0.8319], ["O", 0.2812, 0.1254, 0.6776], ["Al", 0.6295, 0.0885, 0.5035], ["O", 0.3164, 0.3734, 0.5804], ["O", 0.2995, 0.0397, 0.9547], ["O", 0.0905, 0.7381, 0.9356], ["Si", 0.3669, 0.2657, 0.559], ["O", 0.9909, 0.6967, 0.7949], ["Al", 0.9203, 0.4351, 0.9291], ["O", 0.3539, 0.8145, 0.7006], ["Si", 0.416, 0.3712, 0.9234], ["Si", 0.9005, 0.7142, 0.5919], ["Si", 0.8718, 0.9062, 0.9182], ["O", 0.0751, 0.6608, 0.5309], ["Si", 0.232, 0.8538, 0.711], ["O", 0.8721, 0.0363, 0.7095], ["Al", 0.0145, 0.0673, 0.9471], ["O", 0.0566, 0.1151, 0.5759], ["O", 0.0231, 0.4578, 0.5153], ["Si", 0.7774, 0.6694, 0.5163], ["O", 0.1457, 0.2663, 0.8658], ["O", 0.6436, 0.5863, 0.7104], ["Si", 0.6581, 0.3766, 0.6351], ["O", 0.5487, 0.3772, 0.9229], ["O", 0.4273, 0.3201, 0.522], ["O", 0.7229, 0.1819, 0.7192], ["O", 0.5322, 0.1171, 0.6898], ["O", 0.3636, 0.0431, 0.8834], ["O", 0.1659, 0.7407, 0.7148]]}, "structure_after_r2scan": {"lattice_angstrom": [[12.272, 0.0, 0.0], [0.0, 12.272, 0.0], [0.0, 0.0, 35.5]], "sites_fractional": [["Ga", 0.9869, 0.9944, 0.4281], ["Ga", 0.2533, 0.3023, 0.4387], ["Ga", 0.0076, 0.5166, 0.4188], ["Ga", 0.2764, 0.7901, 0.4336], ["Ga", 0.4985, 0.9841, 0.4255], ["Ga", 0.7786, 0.226, 0.4357], ["Ga", 0.4853, 0.4835, 0.4252], ["Ga", 0.7976, 0.7978, 0.441], ["Sb", 0.128, 0.377, 0.3838], ["Sb", 0.3689, 0.1386, 0.3974], ["Sb", 0.1307, 0.8813, 0.3891], ["Sb", 0.3668, 0.6291, 0.3902], ["Sb", 0.6363, 0.362, 0.3938], ["Sb", 0.8714, 0.1154, 0.382], ["Sb", 0.6402, 0.8684, 0.3897], ["Sb", 0.8615, 0.6396, 0.3903], ["Ga", 0.9965, 0.2458, 0.3441], ["Ga", 0.2534, 0.0066, 0.3471], ["Ga", 0.0025, 0.751, 0.3469], ["Ga", 0.2534, 0.5069, 0.3436], ["Ga", 0.5033, 0.2496, 0.3487], ["Ga", 0.7441, 0.9948, 0.3426], ["Ga", 0.5012, 0.7489, 0.3472], ["Ga", 0.7455, 0.4986, 0.3476], ["Sb", 0.125, 0.125, 0.3025], ["Sb", 0.375, 0.375, 0.3025], ["Sb", 0.125, 0.625, 0.3025], ["Sb", 0.375, 0.875, 0.3025], ["Sb", 0.625, 0.125, 0.3025], ["Sb", 0.875, 0.375, 0.3025], ["Sb", 0.625, 0.625, 0.3025], ["Sb", 0.875, 0.875, 0.3025], ["Ga", 0.0, 0.0, 0.2593], ["Ga", 0.25, 0.25, 0.2593], ["Ga", 0.0, 0.5, 0.2593], ["Ga", 0.25, 0.75, 0.2593], ["Ga", 0.5, 0.0, 0.2593], ["Ga", 0.75, 0.25, 0.2593], ["Ga", 0.5, 0.5, 0.2593], ["Ga", 0.75, 0.75, 0.2593], ["Sb", 0.125, 0.375, 0.2161], ["Sb", 0.375, 0.125, 0.2161], ["Sb", 0.125, 0.875, 0.2161], ["Sb", 0.375, 0.625, 0.2161], ["Sb", 0.625, 0.375, 0.2161], ["Sb", 0.875, 0.125, 0.2161], ["Sb", 0.625, 0.875, 0.2161], ["Sb", 0.875, 0.625, 0.2161], ["Ga", 0.0, 0.25, 0.1728], ["Ga", 0.25, 0.0, 0.1728], ["Ga", 0.0, 0.75, 0.1728], ["Ga", 0.25, 0.5, 0.1728], ["Ga", 0.5, 0.25, 0.1728], ["Ga", 0.75, 0.0, 0.1728], ["Ga", 0.5, 0.75, 0.1728], ["Ga", 0.75, 0.5, 0.1728], ["Sb", 0.125, 0.125, 0.1296], ["Sb", 0.375, 0.375, 0.1296], ["Sb", 0.125, 0.625, 0.1296], ["Sb", 0.375, 0.875, 0.1296], ["Sb", 0.625, 0.125, 0.1296], ["Sb", 0.875, 0.375, 0.1296], ["Sb", 0.625, 0.625, 0.1296], ["Sb", 0.875, 0.875, 0.1296], ["Ga", 0.9971, 0.0045, 0.0862], ["Ga", 0.2526, 0.247, 0.0872], ["Ga", 0.0089, 0.4957, 0.0889], ["Ga", 0.2529, 0.7474, 0.0843], ["Ga", 0.4905, 0.0077, 0.0861], ["Ga", 0.7422, 0.253, 0.0837], ["Ga", 0.5086, 0.4963, 0.0831], ["Ga", 0.7487, 0.7497, 0.0883], ["Sb", 0.1372, 0.3768, 0.0441], ["Sb", 0.3566, 0.1215, 0.0398], ["Sb", 0.1232, 0.8805, 0.0425], ["Sb", 0.3863, 0.6206, 0.0379], ["Sb", 0.6246, 0.3685, 0.0322], ["Sb", 0.871, 0.1302, 0.0415], ["Sb", 0.6366, 0.897, 0.0476], ["Sb", 0.8614, 0.5961, 0.0509], ["Ga", 0.9945, 0.2723, 0.0029], ["Ga", 0.1937, 0.037, 0.9921], ["Ga", 0.9548, 0.7619, 0.0213], ["Ga", 0.2872, 0.4593, 0.9979], ["Ga", 0.4714, 0.2434, 0.9925], ["Ga", 0.7695, 0.9908, 0.9935], ["Ga", 0.5428, 0.7466, 0.0091], ["Ga", 0.7826, 0.4686, 0.9878], ["O", 0.9176, 0.3881, 0.9763], ["O", 0.0873, 0.9479, 0.9592], ["O", 0.7818, 0.4225, 0.7304], ["O", 0.9882, 0.8977, 0.9], ["Si", 0.6167, 0.0631, 0.8447], ["O", 0.0433, 0.1034, 0.4573], ["O", 0.5146, 0.7258, 0.8203], ["O", 0.7163, 0.896, 0.7506], ["Si", 0.0825, 0.5688, 0.6215], ["O", 0.8389, 0.7474, 0.6269], ["Si", 0.7689, 0.7295, 0.9662], ["O", 0.8117, 0.7906, 0.9282], ["O", 0.5037, 0.1674, 0.9503], ["O", 0.6626, 0.959, 0.679], ["Si", 0.8425, 0.7117, 0.6704], ["O", 0.548, 0.8116, 0.7156], ["Si", 0.3816, 0.4448, 0.8085], ["Si", 0.2461, 0.8715, 0.5185], ["Si", 0.5838, 0.2084, 0.7017], ["Si", 0.5993, 0.6935, 0.8539], ["Si", 0.011, 0.2201, 0.4731], ["Si", 0.4619, 0.7921, 0.6816], ["Si", 0.5707, 0.1604, 0.5867], ["O", 0.1285, 0.2657, 0.7023], ["Si", 0.6668, 0.349, 0.9111], ["O", 0.5202, 0.282, 0.7326], ["O", 0.0214, 0.1255, 0.9044], ["Si", 0.0234, 0.2161, 0.6812], ["Al", 0.177, 0.06, 0.5671], ["Si", 0.0104, 0.2291, 0.877], ["O", 0.3384, 0.2851, 0.8953], ["Si", 0.054, 0.6593, 0.7019], ["Si", 0.0554, 0.6422, 0.9002], ["O", 0.619, 0.2824, 0.596], ["O", 0.058, 0.0974, 0.6639], ["O", 0.3625, 0.4878, 0.9083], ["O", 0.8769, 0.9958, 0.9507], ["Si", 0.5488, 0.6105, 0.4964], ["Si", 0.3729, 0.4242, 0.5036], ["O", 0.9606, 0.5869, 0.6036], ["O", 0.2212, 0.7896, 0.553], ["O", 0.1074, 0.8481, 0.8121], ["O", 0.9148, 0.2837, 0.4505], ["O", 0.8754, 0.5962, 0.4954], ["Si", 0.1152, 0.7224, 0.5638], ["Si", 0.9268, 0.591, 0.7675], ["O", 0.014, 0.5741, 0.7338], ["Si", 0.9955, 0.2152, 0.5619], ["O", 0.5669, 0.5773, 0.4532], ["O", 0.9805, 0.2941, 0.6464], ["Si", 0.7608, 0.5463, 0.715], ["O", 0.7464, 0.7641, 0.4873], ["O", 0.3783, 0.4109, 0.7644], ["Si", 0.9991, 0.778, 0.8243], ["Si", 0.3641, 0.0626, 0.8379], ["Si", 0.2411, 0.2351, 0.6805], ["O", 0.7132, 0.758, 0.851], ["Si", 0.7674, 0.8762, 0.844], ["O", 0.1614, 0.6481, 0.5979], ["O", 0.3478, 0.7363, 0.8642], ["O", 0.132, 0.2909, 0.4758], ["O", 0.3775, 0.3549, 0.9681], ["O", 0.4881, 0.6692, 0.6644], ["O", 0.4418, 0.1802, 0.5823], ["O", 0.2928, 0.9724, 0.8154], ["O", 0.554, 0.9655, 0.4835], ["Si", 0.4147, 0.7517, 0.9032], ["O", 0.8285, 0.8168, 0.9973], ["Si", 0.6226, 0.4449, 0.8351], ["O", 0.1772, 0.5933, 0.8929], ["Si", 0.6694, 0.8609, 0.7102], ["O", 0.7047, 0.1574, 0.833], ["O", 0.4977, 0.4093, 0.8271], ["Si", 0.8271, 0.1737, 0.8146], ["O", 0.0895, 0.5897, 0.6657], ["Si", 0.8614, 0.272, 0.628], ["Si", 0.8009, 0.4001, 0.7756], ["O", 0.6656, 0.0313, 0.9602], ["O", 0.2206, 0.8075, 0.4796], ["O", 0.9202, 0.2153, 0.7095], ["O", 0.4516, 0.4741, 0.6977], ["O", 0.2142, 0.527, 0.961], ["O", 0.2091, 0.89, 0.9034], ["O", 0.4154, 0.8646, 0.4463], ["Si", 0.4229, 0.3704, 0.7241], ["Si", 0.4673, 0.86, 0.4899], ["Si", 0.6147, 0.1195, 0.9317], ["O", 0.1694, 0.914, 0.6774], ["Si", 0.1737, 0.0309, 0.656], ["O", 0.5964, 0.0673, 0.89], ["O", 0.9041, 0.476, 0.7889], ["Si", 0.5549, 0.0068, 0.6585], ["O", 0.7444, 0.7704, 0.691], ["Si", 0.3166, 0.9622, 0.9164], ["O", 0.5395, 0.7173, 0.8943], ["Al", 0.1282, 0.3728, 0.5193], ["O", 0.5864, 0.4812, 0.6384], ["Si", 0.3838, 0.7008, 0.8218], ["O", 0.5102, 0.7393, 0.4991], ["Si", 0.0053, 0.5714, 0.5013], ["O", 0.2567, 0.1704, 0.549], ["O", 0.4766, 0.899, 0.6534], ["O", 0.6196, 0.1136, 0.5475], ["O", 0.3784, 0.8977, 0.5198], ["O", 0.7572, 0.4279, 0.9321], ["O", 0.6908, 0.4404, 0.7966], ["O", 0.2842, 0.3879, 0.8318], ["O", 0.8089, 0.624, 0.7489], ["O", 0.2065, 0.0167, 0.6128], ["O", 0.1329, 0.4506, 0.6161], ["Si", 0.2636, 0.2786, 0.8563], ["O", 0.4934, 0.0676, 0.8268], ["O", 0.6381, 0.7272, 0.9715], ["Si", 0.2282, 0.8756, 0.7938], ["O", 0.9697, 0.5531, 0.9132], ["O", 0.9765, 0.2261, 0.5171], ["Si", 0.1887, 0.3429, 0.6022], ["O", 0.6004, 0.2904, 0.6672], ["O", 0.453, 0.5269, 0.5118], ["O", 0.7757, 0.3719, 0.6328], ["O", 0.2179, 0.9084, 0.7498], ["O", 0.7928, 0.9476, 0.8818], ["O", 0.0065, 0.7842, 0.5802], ["O", 0.0716, 0.1455, 0.982], ["O", 0.3349, 0.3046, 0.6993], ["Si", 0.819, 0.1397, 0.6951], ["O", 0.372, 0.3992, 0.4565], ["O", 0.3654, 0.5743, 0.8125], ["O", 0.679, 0.3658, 0.8662], ["O", 0.8212, 0.2754, 0.7856], ["O", 0.6614, 0.5964, 0.5199], ["Si", 0.539, 0.5493, 0.6754], ["O", 0.1795, 0.9787, 0.5269], ["O", 0.9571, 0.3291, 0.899], ["O", 0.8135, 0.6077, 0.9691], ["O", 0.101, 0.3079, 0.5668], ["O", 0.0198, 0.711, 0.863], ["O", 0.5848, 0.0673, 0.619], ["O", 0.3473, 0.6794, 0.9339], ["O", 0.6938, 0.1483, 0.468], ["O", 0.6703, 0.9513, 0.8271], ["O", 0.6272, 0.566, 0.8523], ["O", 0.6944, 0.2266, 0.9252], ["Si", 0.2721, 0.5731, 0.9236], ["O", 0.8859, 0.252, 0.5835], ["O", 0.307, 0.7693, 0.7941], ["O", 0.0644, 0.5737, 0.4602], ["O", 0.9576, 0.7431, 0.6898], ["O", 0.2485, 0.4435, 0.5146], ["O", 0.8255, 0.5804, 0.6767], ["O", 0.2118, 0.262, 0.6363], ["O", 0.8096, 0.1652, 0.6497], ["O", 0.8533, 0.0651, 0.7908], ["O", 0.927, 0.1961, 0.8431], ["Si", 0.096, 0.863, 0.9238], ["Al", 0.8142, 0.9922, 0.7534], ["O", 0.8185, 0.6954, 0.5567], ["O", 0.4148, 0.8734, 0.9206], ["O", 0.8925, 0.9036, 0.4499], ["O", 0.8872, 0.8532, 0.8249], ["O", 0.3109, 0.1807, 0.8305], ["O", 0.2637, 0.1057, 0.6793], ["Al", 0.6296, 0.0779, 0.5019], ["O", 0.3061, 0.3542, 0.5822], ["O", 0.2948, 0.0265, 0.9548], ["O", 0.0769, 0.7357, 0.934], ["Si", 0.3552, 0.2494, 0.5587], ["O", 0.9738, 0.6863, 0.7932], ["Al", 0.9101, 0.4308, 0.9263], ["O", 0.3409, 0.7979, 0.6983], ["Si", 0.4059, 0.37, 0.9216], ["Si", 0.9047, 0.704, 0.5908], ["Si", 0.8646, 0.906, 0.9161], ["O", 0.0675, 0.6585, 0.5275], ["Si", 0.2215, 0.8408, 0.7103], ["O", 0.8552, 0.0207, 0.7088], ["Al", 0.0073, 0.0655, 0.9466], ["O", 0.0424, 0.1027, 0.574], ["O", 0.0155, 0.4527, 0.5189], ["Si", 0.7761, 0.664, 0.5149], ["O", 0.1348, 0.2619, 0.8636], ["O", 0.6341, 0.5656, 0.7066], ["Si", 0.6433, 0.3609, 0.6324], ["O", 0.5387, 0.3761, 0.9206], ["O", 0.4141, 0.3093, 0.5223], ["O", 0.7042, 0.1702, 0.7164], ["O", 0.5138, 0.1033, 0.6874], ["O", 0.3499, 0.0408, 0.8824], ["O", 0.1519, 0.7313, 0.7179]]}, "definitions": "The barrier for holes is the channel's valence edge less the insulator's, and that for electrons is the insulator's conduction edge less the channel's. By our own rule, the glass's valence edge passes over one filled level for every 20 anions, which in oxides usually puts it 0.2 to 0.7 eV under the highest, and with nitrogen can put it further. Its conduction edge passes over up to as many empty levels that are spread over fewer than ten atoms.", "run_times": ["r²SCAN and HSE06 on the channel's crystal in our DFT code (8 atoms): 64 s on 16 vCPUs (AMD EPYC).", "melt, quench and vibrations of the glass with PET-MAD, 6 runs (118 atoms): 2,426 to 2,746 s each on 4 vCPUs (AMD EPYC).", "r²SCAN relaxation of the glass in our DFT code, 6 runs (118 atoms): 82 to 181 s each on 16 vCPUs (AMD EPYC, Intel Xeon).", "levels of the glass in our DFT code, once with HSE06 and twice with dielectric-dependent PBE0, 6 runs (118 atoms): 219 to 574 s each on 16 vCPUs (AMD EPYC, Intel Xeon).", "melt and quench of the insulator on the channel with PET-MAD, 10 runs (277 atoms): 656 to 2,499 s each on 16 vCPUs (AMD EPYC, Intel Xeon).", "r²SCAN relaxation of the stack in our DFT code, 10 runs (277 atoms): 519 to 1,023 s each on 16 vCPUs (Intel Xeon)."]}